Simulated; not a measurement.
{"title": "Dissociative adsorption, on bare Ir(111): HfCl₄ dissociates at its bond to Cl", "sort": "dissociative adsorption", "process": "Steps of this sort occur in chemical vapour and atomic layer deposition. These molecules and this surface are one of many combinations that were calculated for comparison, and need not be a working process.", "equation": "HfCl₄ → HfCl₃* + Cl*", "notation": "A star marks what is bound to the surface.", "surface": "bare Ir(111)", "molecules": ["HfCl₄, hafnium tetrachloride"], "series": [{"series": "on several surfaces: HfCl₄ dissociates at its bond to Cl", "what_changes": "the surface", "here": "bare Ir(111)"}, {"series": "on bare Ir(111): MCl₄ dissociates at its bond to Cl", "what_changes": "the central atom M", "here": "Hf"}, {"series": "on bare Ir(111): HfL₄ dissociates at its bond to L", "what_changes": "the ligand L", "here": "Cl"}], "method": {"slab": "The slab was cut from the bulk crystal, with 4 atomic layers. The lowest 2 are held at the bulk's places. The cell has r²SCAN+rVV10's own lattice constants. For this record DFT relaxed all but the 32 held atoms of the slab's 64 (Ir₆₄), in a periodic cell of 10.84 by 10.84 Å at 120° (1.02 nm²) that is 22.5 Å high.", "dft": "Plane-wave PAW DFT in our DFT code, with a cutoff of 570 eV (around which the plane waves fade out), a 3×3 mesh of k-points shifted from Γ by 0.5 and 0.5 of a step, Gaussian smearing of 0.2 eV and a dipole correction. Each gas is one molecule in a box, at the same cutoff. Structures were converged on r²SCAN+rVV10's own forces, to 0.03 eV/Å unless a doubt says otherwise, by our optimiser, in which a learned potential only chooses the next point. Each energy is then a single point with a search for lower electronic states, magnetic ones included. The values in rev-vdW-DF2 and RPBE are such single points on r²SCAN+rVV10's structures, and not those methods' own minima or saddles. RPBE has no dispersion term, so can put a state that dispersion binds, as it does a large adsorbed molecule, far too high.", "search": "Paths were searched with the potential PET-MAD (PET-MAD-S 1.6, learned from r²SCAN without spin), with D3(BJ) added. From 6 choices of reacting atoms it relaxed 224 poses with the bonds half made, tried to climb from 32 of them to saddles, and drove the bonds from 20 other starts, and found 39 paths, repeats included. The choices were of these sorts: over one Ir atom; with the molecule's Hf brought to an Ir atom bonded to nine Ir, and its Cl to an Ir atom bonded to nine Ir; with only the ligand brought to an Ir atom bonded to nine Ir. A second learned potential made 169 further searches for saddles and relaxed 200 poses of the adsorbed gas. The path that is given began as the second potential's proposal. 10 of the lowest paths were then tried in DFT. The record gives one that runs downhill from the gas if there is one, and otherwise the lowest, preferring those without side reactions. Each saddle has a negative curvature in DFT, and was followed down on both sides. A lower path, or another reaction altogether, may exist. Any barrier between the gas and the path's start wasn't searched for in DFT.", "zero_point_terms": "They are harmonic, from the vibrations of 6 atoms at and around the reacting bonds, with all the others held. Each is for r²SCAN+rVV10's own states, and needn't suit a method whose value is between others.", "warnings": "The optimiser's points go through the program's interface for dynamics, which can warn of a trajectory's energy whenever the search jumps to an unrelated structure. A real change of electronic state at a given structure shows against its single point, and is then listed as a doubt."}, "known_errors": ["This sort of step missed our check against measurements. Against 10 barriers from the gas to the dissociation of H₂, CH₄ and NH₃ on elemental metals, derived from experiments, r²SCAN+rVV10 was off by 0.34 eV on average (55% of their mean size), and too low in 9. Of 24 differences over 0.3 eV between those cases, r²SCAN+rVV10 had the right sign in 24, and was off by 0.26 eV (35%) on average. Most of the references are for a rigid face, where ours relaxes. That of H₂ on Ru is on the way in from the gas, where ours is a later saddle. No precursor was checked.", "In 97 random steps of this kind, searched with one potential, a second search with twice the tries found a path more than 0.1 eV lower, or one with no barrier, in 16, where barriers averaged 0.9 eV. Three slower ones hadn't ended, and neither search can find a mechanism that wasn't among its routes.", "On our structures, mostly of non-metals, VASP's single points repeated 133 of r²SCAN+rVV10's barriers to 0.008 eV on average (1% of their mean size), and 159 reaction energies to 0.012 eV (1%). A finer k-mesh moved such values by under 0.01 eV on average (under 1%), and by 0.17 eV at most.", "Energies are electronic ones, extrapolated to no smearing, with no zero-point, thermal or entropy terms and no spin–orbit coupling. They hold for this slab and coverage, and the slab's size wasn't varied for this case."], "doubts": ["Some of these results are doubtful; see the notes after them."], "reacting_bonds": {"site_and_mechanism": "with only the ligand brought to an Ir atom bonded to nine Ir", "bonds_to_break": ["Hf65–Cl66"], "pairs_that_the_search_drew_together": ["Cl66–Ir52"]}, "outcome": "One saddle was found on the path.", "values": [{"quantity": "barrier", "definition": "The energy of the saddle less that of the path's start.", "eV": {"r²SCAN+rVV10": 0.49, "rev-vdW-DF2": 0.46, "RPBE": 0.47}, "agreement": "The slab's 2 methods with dispersion span 0.03 eV, or 6% of r²SCAN+rVV10's value.", "zero_point_term_to_add_eV": {"r²SCAN+rVV10": -0.02}}, {"quantity": "saddle's energy from the gas", "definition": "The energy of the saddle less that of the reactants apart. It's negative where the saddle lies below the gas's level.", "eV": {"r²SCAN+rVV10": -1.8, "rev-vdW-DF2": -1.28, "RPBE": 0.56}, "agreement": "The slab's 2 methods with dispersion agree on the sign, and span 0.52 eV, or 29% of r²SCAN+rVV10's value. RPBE, without dispersion, has the opposite sign to r²SCAN+rVV10.", "zero_point_term_to_add_eV": {"r²SCAN+rVV10": 0.01}}, {"quantity": "reverse barrier", "definition": "The energy of the saddle less that of the path's end.", "eV": {"r²SCAN+rVV10": 0.15, "rev-vdW-DF2": 0.18, "RPBE": 0.29}, "agreement": "The slab's 2 methods with dispersion span 0.03 eV, or 20% of r²SCAN+rVV10's value.", "zero_point_term_to_add_eV": {"r²SCAN+rVV10": 0.0}}, {"quantity": "largest rise", "definition": "Each method's own largest rise from one state to a later one, between the reactants and the products, among the states that it calculated. In r²SCAN+rVV10 it's from the path's start to the saddle.", "eV": {"r²SCAN+rVV10": 0.49, "rev-vdW-DF2": 0.46, "RPBE": 0.56}, "agreement": "The slab's 2 methods with dispersion span 0.03 eV, or 6% of r²SCAN+rVV10's value.", "zero_point_term_to_add_eV": {"r²SCAN+rVV10": -0.02}}, {"quantity": "adsorption energy", "definition": "The energy of the path's start less that of the reactants apart. It's negative where the gas binds, before it reacts. Only places near the reacting sites were searched.", "eV": {"r²SCAN+rVV10": -2.29, "rev-vdW-DF2": -1.74, "RPBE": 0.09}, "agreement": "The slab's 2 methods with dispersion agree on the sign, and span 0.55 eV, or 24% of r²SCAN+rVV10's value. RPBE, without dispersion, has the opposite sign to r²SCAN+rVV10.", "zero_point_term_to_add_eV": {"r²SCAN+rVV10": 0.02}}, {"quantity": "reaction energy", "definition": "The energy of the path's end less that of the reactants apart. It's negative where the step releases energy. The product is the minimum in which this path ends, and may not be the lowest.", "eV": {"r²SCAN+rVV10": -1.95, "rev-vdW-DF2": -1.45, "RPBE": 0.27}, "agreement": "The slab's 2 methods with dispersion agree on the sign, and span 0.50 eV, or 26% of r²SCAN+rVV10's value. RPBE, without dispersion, has the opposite sign to r²SCAN+rVV10.", "zero_point_term_to_add_eV": {"r²SCAN+rVV10": 0.01}}], "rate_constants": {"about": "log₁₀ of rates in s⁻¹ over one saddle at one site, by harmonic transition-state theory. Each takes its method's energies, and r²SCAN+rVV10's quantum vibrations of the atoms that the zero-point terms cover, with those under 50 cm⁻¹ raised to that. The spread is that of the methods with dispersion. It isn't the whole error, since tunnelling, other paths, anharmonic motion and the other atoms' entropy are left out. None is given where a barrier is too low for the theory, or from a molecule that the method binds by under 3kT. They haven't been checked against measurements, and aren't rates of growth or etching.", "tables": [{"of": "From the path's start over the saddle. The molecule can desorb instead, so this doesn't rank gases by how readily they react.", "rates": [{"celsius": 100, "log10_per_second": {"r²SCAN+rVV10": 6.5, "rev-vdW-DF2": 6.9, "RPBE": null}, "spread_in_decades": 0.4}, {"celsius": 200, "log10_per_second": {"r²SCAN+rVV10": 7.9, "rev-vdW-DF2": 8.2, "RPBE": null}, "spread_in_decades": 0.3}, {"celsius": 300, "log10_per_second": {"r²SCAN+rVV10": 8.8, "rev-vdW-DF2": 9.0, "RPBE": null}, "spread_in_decades": 0.2}, {"celsius": 400, "log10_per_second": {"r²SCAN+rVV10": 9.4, "rev-vdW-DF2": 9.6, "RPBE": null}, "spread_in_decades": 0.2}]}, {"of": "Backwards from the path's end over the saddle.", "rates": [{"celsius": 100, "log10_per_second": {"r²SCAN+rVV10": 10.2, "rev-vdW-DF2": 9.8, "RPBE": 8.4}, "spread_in_decades": 0.4}, {"celsius": 200, "log10_per_second": {"r²SCAN+rVV10": 10.6, "rev-vdW-DF2": 10.3, "RPBE": 9.2}, "spread_in_decades": 0.3}, {"celsius": 300, "log10_per_second": {"r²SCAN+rVV10": 10.9, "rev-vdW-DF2": 10.7, "RPBE": 9.7}, "spread_in_decades": 0.2}, {"celsius": 400, "log10_per_second": {"r²SCAN+rVV10": 11.1, "rev-vdW-DF2": 10.9, "RPBE": 10.1}, "spread_in_decades": 0.2}]}]}, "notes": ["A separate search over sites and conformers found no product of this equation alone that lies more than 0.05 eV below this path's."], "states": {"about": "All of these are r²SCAN+rVV10's, unless a key names another method. An atom's number is its place in the cell, and a bonded neighbour is any atom within about 1.3 times the sum of the covalent radii, which at a saddle can be a mere contact. Energies count from the surface before the step, with any arriving gas far away. An imaginary wavenumber is from DFT's curvature along a direction that the optimiser's model gave, so its size is a lower limit. Where a molecule has no bound empty level, its LUMO is a state of its box. A d band's centre is taken from 10 eV below the Fermi level to 5 eV above. The dipole is the whole cell's, and is positive where its positive end is on top.", "in_order": [{"state": "the surface before the step", "is": "a minimum", "bonded_neighbours_Å": {"Ir52": "9 Ir at 2.68 to 2.71"}, "bader_charges_e": {"Ir52": -0.07}, "work_function_eV": 5.63, "d_band_centres_from_the_fermi_level_eV": {"Ir52": -2.39}, "dipole_e_Å": 0.01}, {"state": "the arriving gas", "is": "a molecule of HfCl₄", "lengths_Å": {"Hf65–Cl66": 2.3}, "bonded_neighbours_Å": {"Hf65": "Cl69 2.30, Cl68 2.30, Cl66 2.30, Cl67 2.30", "Cl66": "Hf65 2.30"}, "bader_charges_e": {"Hf65": 2.39, "Cl66": -0.6}, "homo_lumo_gap_eV": {"r²SCAN+rVV10": 5.88}}, {"state": "the path's start", "is": "a minimum", "energy_eV": -2.29, "lengths_Å": {"Hf65–Cl66": 2.48, "Cl66–Ir52": 3.32}, "bonded_neighbours_Å": {"Ir52": "9 Ir at 2.65 to 2.74", "Hf65": "Cl69 2.33, Cl66 2.48, Cl68 2.51, Cl67 2.51, Ir50 2.54, Ir51 3.02, Ir62 3.34, Ir55 3.38", "Cl66": "Ir51 2.47, Hf65 2.48"}, "bader_charges_e": {"Ir52": -0.05, "Hf65": 2.22, "Cl66": -0.53, "sum over the atoms from the gas": 0.0}, "work_function_eV": 5.6, "dipole_e_Å": 0.02, "other_bonds_since_the_reactants": "Ir50–Hf65, Ir51–Hf65, Ir51–Cl66, Ir55–Hf65, Ir55–Cl67, Ir62–Hf65 and Ir62–Cl68 formed"}, {"state": "the saddle", "is": "a saddle", "energy_eV": -1.8, "lengths_Å": {"Hf65–Cl66": 3.55, "Cl66–Ir52": 2.45}, "imaginary_wavenumber_per_cm": 45, "bonded_neighbours_Å": {"Ir52": "Cl66 2.45, 9 Ir at 2.63 to 2.79", "Hf65": "Cl69 2.32, Cl68 2.39, Cl67 2.43, Ir50 2.49, Ir51 3.09, Ir55 3.34, Ir62 3.42", "Cl66": "Ir52 2.45, Ir51 2.50, Ir56 2.56"}, "bader_charges_e": {"Ir52": 0.05, "Hf65": 2.18, "Cl66": -0.39, "sum over the atoms from the gas": 0.01}, "work_function_eV": 5.4, "dipole_e_Å": 0.13, "other_bonds_since_the_reactants": "Ir50–Hf65, Ir51–Hf65, Ir51–Cl66, Ir55–Hf65, Ir55–Cl67, Ir56–Cl66 and Ir62–Hf65 formed"}, {"state": "the path's end", "is": "a minimum", "energy_eV": -1.95, "lengths_Å": {"Hf65–Cl66": 4.48, "Cl66–Ir52": 2.45}, "bonded_neighbours_Å": {"Ir52": "Cl66 2.45, 9 Ir at 2.63 to 2.79", "Hf65": "Cl68 2.33, Cl69 2.34, Cl67 2.41, Ir50 2.60, Ir54 2.92, Ir55 3.15", "Cl66": "Ir52 2.45, Ir51 2.50, Ir56 2.51"}, "bader_charges_e": {"Ir52": 0.05, "Hf65": 2.21, "Cl66": -0.35, "sum over the atoms from the gas": 0.08}, "work_function_eV": 5.67, "dipole_e_Å": -0.02, "other_bonds_since_the_reactants": "Ir50–Hf65, Ir51–Cl66, Ir54–Hf65, Ir55–Hf65, Ir55–Cl67 and Ir56–Cl66 formed"}]}, "structures": {"about": "Positions in Å of the reacting groups and the atoms that hold them, with the vacuum along +z. The slab is periodic in its plane, so two bonded atoms may be printed a cell apart. The minima and saddles are r²SCAN+rVV10's.", "the path's start": "Ir50 4.10 -0.83 12.60; Ir51 2.68 1.63 12.66; Ir52 1.34 3.95 12.55; Ir54 6.80 -0.80 12.56; Ir55 5.45 1.58 12.66; Ir56 4.07 3.96 12.55; Ir62 1.33 -0.80 12.66; Hf65 3.64 -0.07 14.97; Cl66 2.40 2.07 15.08; Cl67 5.63 1.44 15.10; Cl68 1.33 -1.04 15.11; Cl69 4.48 -1.53 16.58", "the saddle": "Ir50 4.09 -0.84 12.58; Ir51 2.70 1.55 12.62; Ir52 1.31 3.94 12.58; Ir54 6.80 -0.79 12.56; Ir55 5.46 1.57 12.66; Ir56 4.10 3.96 12.59; Ir62 1.34 -0.79 12.63; Hf65 3.76 -0.16 14.96; Cl66 2.62 3.17 14.51; Cl67 5.44 1.58 15.23; Cl68 1.44 -0.34 15.48; Cl69 4.70 -1.85 16.25", "the path's end": "Ir50 4.03 -0.83 12.60; Ir51 2.69 1.52 12.59; Ir52 1.31 3.94 12.59; Ir54 6.81 -0.80 12.59; Ir55 5.46 1.57 12.67; Ir56 4.10 3.95 12.59; Ir62 1.35 -0.80 12.57; Hf65 5.10 -0.57 14.95; Cl66 2.66 3.16 14.48; Cl67 5.69 1.75 15.19; Cl68 3.17 -0.69 16.25; Cl69 6.55 -2.09 15.98"}, "notes_on_the_results": {"doubts": ["At the saddle none of the step's own bonds is clearly forming or breaking: each is either well beyond a bond's length or little changed by the unstable mode, in which Cl68 moves most. So it's either a very loose saddle or that of another motion on the way, such as a group's turning. Values that rest on it are this path's, and a better path may lie lower."]}, "run_times": ["search for the step's paths with the learned potential PET-MAD and D3(BJ) (69 atoms): 2,648 s on 16 vCPUs (AMD EPYC).", "first guesses at the step's saddles with the learned potential PET-MAD and D3(BJ) (69 atoms): 244 s on 16 vCPUs (Intel Xeon).", "searches for saddles and their ends with a learned potential, and not DFT, 3 runs (69 atoms): 20 to 189 s each on one shared H100.", "turning groups about their bonds, with no energies: 2 s on 4 vCPUs (Intel Xeon).", "relaxations with a learned potential, and not DFT, 2 runs (69 atoms): 28 to 35 s each on one shared H100.", "checks of the proposed structures with the learned potential PET-MAD and D3(BJ), 2 runs (69 atoms): 24 to 78 s each on 8 vCPUs (AMD EPYC, Intel Xeon).", "r²SCAN+rVV10 relaxation in our DFT code, with the learned potential PET-MAD choosing the steps, 9 runs (64 to 69 atoms): 104 to 728 s each on 16 vCPUs (AMD EPYC, AMD EPYC 9755, Intel Xeon).", "r²SCAN+rVV10 single point in our DFT code, with a search for lower electronic states, 12 runs (64 to 69 atoms): 474 to 2,939 s each on 16 vCPUs (AMD EPYC, Intel Xeon).", "r²SCAN+rVV10 relaxation of a molecule in our DFT code, with the learned potential PET-MAD choosing the steps (5 atoms): 38 s on 8 vCPUs (AMD EPYC).", "r²SCAN+rVV10 single point of a molecule in our DFT code, with a search for lower electronic states (5 atoms): 52 s on 8 vCPUs (AMD EPYC).", "r²SCAN+rVV10 search for saddles and their ends in our DFT code, with the learned potential PET-MAD choosing the steps (69 atoms): 5,453 s on 16 vCPUs (AMD EPYC).", "search for the lowest product with the learned potential PET-MAD and D3(BJ) (69 atoms): 353 s on 16 vCPUs (AMD EPYC).", "rev-vdW-DF2 single point of a molecule in our DFT code, with a search for lower electronic states (5 atoms): 40 s on 8 vCPUs (Intel Xeon).", "RPBE single point of a molecule in our DFT code, with a search for lower electronic states (5 atoms): 26 s on 8 vCPUs (Intel Xeon).", "rev-vdW-DF2 single point in our DFT code, with a search for lower electronic states (64 atoms): 271 s on 16 vCPUs (AMD EPYC).", "RPBE single point in our DFT code, with a search for lower electronic states (64 atoms): 750 s on 16 vCPUs (Intel Xeon).", "rev-vdW-DF2 single points on 3 structures in our DFT code, with a search for lower electronic states (69 atoms): 1,830 s on 16 vCPUs (Intel Xeon).", "RPBE single points on 3 structures in our DFT code, with a search for lower electronic states (69 atoms): 1,043 s on 16 vCPUs (AMD EPYC).", "r²SCAN+rVV10 force constants by finite differences in our DFT code, 4 runs (64 to 69 atoms): 224 to 2,234 s each on 16 vCPUs (AMD EPYC, AMD EPYC 9755, Intel Xeon).", "r²SCAN+rVV10 force constants by finite differences in our DFT code (5 atoms): 159 s on 8 vCPUs (Intel Xeon)."]}